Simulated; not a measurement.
{"title": "Diffusion of Cu through Mo₂C, by Mo vacancies", "series": ["Cu in conducting carbides, on a metal's site", "Guests in Mo₂C, on the Mo site"], "method": "Plane-wave PAW DFT in our DFT code, in a neutral periodic cell of the ideal crystal, of fixed size, at 0 K, with no zero-point energy or spin–orbit coupling. The learned potential PET-OMat-S 1.0 proposed starting structures, and gives none of the values. r²SCAN relaxed them with quicker settings: a 2×2×2 k-mesh, a smearing of 0.2 eV, coarser grids, larger cores for a host's late metals, and plane waves that fade out around 390 eV. r²SCAN's energies are single points at those structures, on a 6×6×5 mesh (interpolated from a coarser one) with that cutoff at 450 eV and a search for lower electronic and magnetic states, and are extrapolated from a smearing of 0.1 eV to none. PBEsol, RPBE and optB86b-vdW gave single points on the coarse mesh, with spin only where r²SCAN has moments and with those structures stretched to each one's own lattice, and take r²SCAN's correction for the mesh. HSE06 did likewise at r²SCAN's lattice, for r²SCAN's lowest form and highest saddle alone, though a hybrid on so coarse a mesh is unreliable in a conductor.", "search": "The potential found 49 forms and tried 145 paths between them. r²SCAN then made 26 relaxations, screened the saddles that could matter by single points, and made 21 climbing-image elastic bands, from bent starts. No saddle's vibrations were calculated. The search allows one vacancy, within 5.6 Å of the guest, and at most one host atom on a wrong site, so it leaves out clusters of vacancies. This is diffusion through the perfect lattice, while in a real film grain boundaries are often much faster.", "definitions": "The migration barrier is the highest saddle of the lowest path found on which the guest can travel without end, over the defect's lowest form. The pair has to travel as a whole, so the vacancy must also get round the guest, or leave it and come back. A binding energy is positive where the two attract. The activation energies are the highest saddle over the lone guest on its site, with and without the cost of making the vacancy, and hold at low temperature while few guests are paired. But where a vacancy costs less than the binding energy, most guests on these sites are paired in equilibrium, so the one with equilibrium vacancies counts from the pair, and equals the migration barrier. Clusters aren't allowed for. A guest that prefers another sort of site has to pay that difference too. A removed host atom goes to a reservoir at either of two limits. Each is where the host meets that pure element (body-centred cubic Mo; diamond) or, if that comes first, where the other element's vacancies cost nothing. Each method has its own limits, which are named as in r²SCAN. These are outer bounds, which ignore antisites, the host's other compounds and any that the guest would form. A relaxation volume is by how much the defect would swell the crystal at a fixed shape (which the bulk modulus also assumes), and directions are on the conventional cell's three axes.", "known_errors": "Against measurements, the main method's activation energies with equilibrium vacancies, taken at a pure element's chemical potential or midway between the two and not at these records' narrower limits, were 51% off on average (2.25 eV, and at worst 101% too high, for Mo in MoSi₂) for 10 cases in TiC, ZrC, NbC, NiAl, MoSi₂, TiSi₂, CoSi₂ and TiN, and 9 were too high. That misses our mark for the values. The other functionals erred alike. The cell's size and the search's limits explain a part. The rest, which wasn't tested, is probably that real samples are off stoichiometry, and diffuse by clusters of defects or along boundaries. So diffusion in a real film may be many decades faster. The barrier wasn't checked apart from the other terms. In tests, a final mesh 1.6 times as dense moved 9 barriers by 0.01 eV on average (0.4% of their size, and 0.03 eV at most), and 21 vacancies' formation energies by 0.03 eV on average (1.4% of their size, and 0.13 eV at most). Cells of twice the size moved 14 barriers by 0.09 eV on average (3.0% of their size, and 0.39 eV at most), and 12 vacancies' formation energies by 0.07 eV on average (2.3% of their size, and 0.29 eV at most). VASP in our DFT code's place moved 7 barriers by 0.01 eV on average (0.3% of their size, and 0.02 eV at most), and 4 vacancies' formation energies by 0.01 eV on average (0.3% of their size, and 0.02 eV at most). The search can miss a lower path or form. Of 53 routes that a test searched again, twice as hard and with other potentials, 4 ended with a saddle or a resting form over 0.1 eV lower, and 2 with one that much higher, by up to 23% of the barrier. Binding energies are less sure in proportion. The denser mesh moved 7 of them by 0.03 eV on average (9% of their size, and 0.06 eV at most), and the larger cells moved 10 by 0.04 eV (10%, and 0.14 eV at most).", "host": {"name": "Mo₂C", "structure": "anti-α-PbO₂ type", "space_group": "Pbcn (60)", "r²SCAN lattice constants, Å": [4.725, 6.052, 5.209], "r²SCAN bulk modulus, GPa": 308, "supercell": "144 sites, at least 12.05 Å from their images", "formation energy, eV per atom": {"r²SCAN": -0.17, "PBEsol": -0.2, "RPBE": -0.18, "optB86b-vdW": -0.19}, "r²SCAN mean Bader charges, e": {"Mo": 0.8, "C": -1.61}, "r²SCAN chemical potentials, in eV from the pure elements'": {"Mo-rich": {"Mo": 0.0, "C": -0.51}, "C-rich": {"Mo": -0.25, "C": 0.0}}}, "values": {"migration barrier, eV": {"r²SCAN": 2.83, "PBEsol": 2.92, "RPBE": 2.77, "optB86b-vdW": 2.79, "HSE06": 2.99}, "vacancy's formation energy, eV": {"against pure Mo": {"r²SCAN": 2.52, "PBEsol": 2.93, "RPBE": 2.46, "optB86b-vdW": 2.77}, "Mo-rich": {"r²SCAN": 2.52, "PBEsol": 2.93, "RPBE": 2.46, "optB86b-vdW": 2.77}, "C-rich": {"r²SCAN": 2.27, "PBEsol": 2.63, "RPBE": 2.19, "optB86b-vdW": 2.49}}, "activation energy with equilibrium vacancies, eV": {"Mo-rich": {"r²SCAN": 5.03, "PBEsol": 5.53, "RPBE": 4.93, "optB86b-vdW": 5.26}, "C-rich": {"r²SCAN": 4.78, "PBEsol": 5.23, "RPBE": 4.65, "optB86b-vdW": 4.98}}, "binding energy of the lowest pair, eV": {"r²SCAN": 0.32, "PBEsol": 0.32, "RPBE": 0.3, "optB86b-vdW": 0.3}, "activation energy at a fixed concentration of vacancies, eV": {"r²SCAN": 2.51, "PBEsol": 2.6, "RPBE": 2.47, "optB86b-vdW": 2.49}, "r²SCAN binding energy of a pair 5.59 Å apart, partly with the quicker settings, eV": -0.01, "the path's highest hop that moves the guest": {"in which": "the guest moves 2.67 Å", "its top over the lowest pair, eV": {"r²SCAN": 1.0, "PBEsol": 1.1, "RPBE": 0.96, "optB86b-vdW": 1.02}}, "directions": "That barrier is for travel along [0 0 1] or any equivalent. A vacancy that goes further than 5.6 Å from the guest wasn't tried, and might open more directions at that barrier.", "migration barrier within the (0 1 0) plane or any equivalent (an upper bound), eV": {"r²SCAN": 2.84, "PBEsol": 2.95, "RPBE": 2.78, "optB86b-vdW": 2.83}, "migration barrier in all three dimensions (an upper bound), eV": {"r²SCAN": 2.93, "PBEsol": 3.03, "RPBE": 2.93, "optB86b-vdW": 2.9}, "agreement": "r²SCAN, PBEsol, RPBE and optB86b-vdW put the migration barrier from 2.77 to 2.92 eV, a spread of 5% of r²SCAN's value."}, "rates": {"about": "Each is log₁₀ of a rate in s⁻¹, as ν exp(−E/kT) with that functional's energy. ν is 4 THz, the frequency in a sine-shaped well of the limiting hop's r²SCAN height, length and mass. That leaves out the entropy and the number of equivalent hops, which can add two or more decades, and an error of 0.1 eV is 0.75 decades at 400 °C.", "one pair's passages over the highest saddle": {"100 °C": {"r²SCAN": -25.6, "PBEsol": -26.8, "RPBE": -24.8, "optB86b-vdW": -25.1}, "400 °C": {"r²SCAN": -8.6, "PBEsol": -9.2, "RPBE": -8.1, "optB86b-vdW": -8.3}, "800 °C": {"r²SCAN": -0.7, "PBEsol": -1.1, "RPBE": -0.4, "optB86b-vdW": -0.5}}}, "the lowest form, in r²SCAN": {"form": "The guest is on a site of Mo, 0.08 Å from its centre. Empty site: Mo (2.9 Å from the guest).", "guest's nearest atoms' distances, Å": {"C": [2.02, 2.06, 2.08]}, "guest's Bader charge, e": 0.38, "guest's Bader volume, Å³": 12.1, "guest's moment, μB": 0.0, "relaxation volume, Å³": -6.5, "atoms around the guest (x y z from it, Å)": "C 1.19 -1.44 -0.78; C -1.15 1.50 -0.82; C -1.11 0.01 1.76; Mo 2.34 0.08 -1.71; Mo -2.33 -1.51 0.93; Mo -2.35 1.49 0.90; Mo 0.03 1.50 -2.51; Mo 0.02 -1.54 -2.53; Mo -2.41 0.09 -1.72; Mo 0.01 -2.98 0.05; Mo 2.41 -1.52 0.88; Mo 0.07 1.47 2.66; Mo -0.01 3.05 0.11; Mo -0.03 -1.53 2.70"}, "the highest saddle, in r²SCAN": {"on a hop in which": "an atom of Mo moves 2.96 Å", "that atom's nearest atoms' distances, Å": {"C": [2.07, 2.1], "Mo": [2.52], "Cu": [2.68]}, "guest's nearest atoms' distances, Å": {"C": [2.04, 2.09, 2.11]}, "guest's Bader charge, e": 0.26, "guest's Bader volume, Å³": 10.9, "guest's moment, μB": 0.0, "relaxation volume, Å³": -5.5, "atoms around the guest (x y z from it, Å)": "C 1.29 -1.36 -0.80; C -0.88 1.76 -0.70; C -1.01 0.22 1.83; Mo 1.70 2.06 0.19; Mo -2.22 -1.31 0.99; Mo -2.27 0.28 -1.67; Mo 0.13 -2.84 0.08; Mo 0.11 -1.38 -2.52; Mo -2.17 1.69 0.87; Mo 2.48 -1.27 0.90; Mo 0.18 1.68 -2.39; Mo 2.46 0.14 -1.70; Mo 0.09 -1.35 2.71; Mo 0.18 1.66 2.76"}, "path": {"about": "Energies here are r²SCAN's with the quicker settings, over form A, which is the lowest with the final ones. These hops can be repeated without end, and each round advances the guest by 2.6 Å along [0 0 1] on average.", "forms": {"A": {"energy, eV": 0.0, "form": "The guest is on a site of Mo, 0.08 Å from its centre. Empty site: Mo (2.9 Å from the guest)."}, "B": {"energy, eV": 0.4, "form": "The guest is on a site of Mo, 0.21 Å from its centre. Empty site: Mo (2.8 Å from the guest)."}, "C": {"energy, eV": 0.32, "form": "The guest is on a site of Mo, 0.12 Å from its centre. Empty site: Mo (4.2 Å from the guest)."}, "D": {"energy, eV": 0.45, "form": "The guest is on a site of Mo, 0.19 Å from its centre. Empty site: Mo (2.8 Å from the guest)."}, "E": {"energy, eV": 0.48, "form": "The guest is on a site of Mo, 0.19 Å from its centre. Empty site: Mo (2.8 Å from the guest)."}}, "hops": [{"from": "A", "to": "B", "in which": "an atom of Mo moves 2.96 Å", "top, eV": 2.81}, {"from": "B", "to": "C", "in which": "an atom of Mo moves 2.82 Å", "top, eV": 2.74}, {"from": "C", "to": "D", "in which": "an atom of Mo moves 2.9 Å", "top, eV": 2.74}, {"from": "D", "to": "E", "in which": "the guest moves 2.67 Å", "top, eV": 0.98}, {"from": "E", "to": "A", "in which": "an atom of Mo moves 2.9 Å", "top, eV": 2.56}]}, "run_times": ["r²SCAN relaxation of the perfect supercell, in our DFT code (144 atoms): 133 s on 16 vCPUs (AMD EPYC).", "r²SCAN single points at the full cutoff, on the fine mesh with a search for lower electronic states, and on the coarse mesh, in our DFT code, 10 runs (143 to 144 atoms): 661 to 1,062 s each on 32 vCPUs (AMD EPYC, Intel Xeon).", "single points in PBEsol, RPBE, optB86b-vdW, in our DFT code, 4 runs (143 to 144 atoms): 291 to 3,043 s each on 8 vCPUs (AMD EPYC).", "relaxations of a reference crystal or molecule in each functional, in our DFT code, 8 runs (1 to 12 atoms): 5 to 66 s each on 8 vCPUs (AMD EPYC, Intel Xeon).", "a search for forms and paths with the learned potential PET-OMat-S 1.0, which only proposes structures (143 atoms): 1,265 s on 8 vCPUs (AMD EPYC).", "a stretch of the search for the lowest path, which is many r²SCAN relaxations and elastic bands, in our DFT code, 7 runs (143 atoms): 1,496 to 3,281 s each on 16 vCPUs (AMD EPYC, Intel Xeon).", "r²SCAN single points at the full cutoff, on the fine mesh with a search for lower electronic states, and on the coarse mesh, in our DFT code (143 atoms): 1,461 s on 16 vCPUs (AMD EPYC).", "single points in HSE06, in our DFT code (143 atoms): 66 s on one H200.", "a search for single sites' forms with the learned potential PET-OMat-S 1.0, which only proposes structures, 2 runs (143 to 144 atoms): 101 to 343 s each on 4 vCPUs (AMD EPYC, Intel Xeon).", "r²SCAN relaxations of one site, in our DFT code, 2 runs (143 to 144 atoms): 195 to 1,645 s each on 8 vCPUs (AMD EPYC, Intel Xeon)."]}